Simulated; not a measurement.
{"formula": "V2O3F3", "space_group": "P1", "property": "relaxed structure and formation energy", "method": {"name": "r²SCAN+U (U = 1 eV on V)", "program": "dft", "known_error": "On oxides and halides with a U in our tests, it missed measured formation enthalpies by 0.03 eV per atom and volumes by 1% on average. Its competing phases and elements may have used any of our builds. Put on one zero, their energies agreed within 0.13 meV per atom in nine of ten, but about one magnetic run in fifty ended in another state."}, "notes": ["The hull is built from a list of measured and predicted phases of these elements, in the same method. Most of those were relaxed by a learned potential and then loosely by DFT, which in a few left the potential's cell as it was.", "The energies of the metals with a U, and of O₂, F₂ and Cl₂, each have a shift that is fitted to measured formation enthalpies.", "In our tests on fluorides of Cr and Co, the method favoured the metal's higher valence by about 0.2 eV per metal atom, which bears on the energy above the hull.", "A label such as V1 counts that element's sites, in the structure's order.", "The formation energy is relative to V's fitted energy, O₂'s fitted energy and F₂'s fitted energy.", "In our tests on six oxides and oxyhalides of Ti or V with one d electron, the gap in r²SCAN with a U was 0.1 to 0.7 eV too narrow in three, but about 0.8 too wide in the three whose measured gaps are only 0.1 to 0.2 eV.", "r²SCAN+U can choose the wrong magnetic order, or give one to a crystal that really has none.", "A U can give moments to a compound with one d electron that really has none, as it does the metal SrVO₃, and VO₂, whose ions really pair."], "caution": "Some of these results are doubtful; see the notes after them.", "structure": {"cell": {"a": 5.178, "b": 5.31, "c": 7.3, "alpha": 87.92, "beta": 89.1, "gamma": 89.82}, "sites": [["V", "1a", 0, 0, 0], ["V", "1a", 0.0071, 0.0899, 0.4665], ["V", "1a", 0.4883, 0.5782, 0.5012], ["V", "1a", 0.4985, 0.5092, 0.9669], ["O", "1a", 0.0997, 0.0467, 0.2516], ["O", "1a", 0.2452, 0.3349, 0.9541], ["O", "1a", 0.243, 0.7565, 0.5377], ["O", "1a", 0.6058, 0.5398, 0.752], ["O", "1a", 0.8197, 0.3333, 0.4528], ["O", "1a", 0.8239, 0.7543, 0.0344], ["F", "1a", 0.3131, 0.2522, 0.5373], ["F", "1a", 0.3277, 0.8295, 0.9536], ["F", "1a", 0.452, 0.5481, 0.2405], ["F", "1a", 0.7308, 0.2537, 0.0426], ["F", "1a", 0.7424, 0.8438, 0.4567], ["F", "1a", 0.9482, 0.049, 0.7407]], "relaxed_in": "r²SCAN+U (U = 1 eV on V)", "before_relaxation": {"source": "a calculated one from the Materials Project", "space_group": "P1", "cell": {"a": 5.338, "b": 5.41, "c": 7.508, "alpha": 88.82, "beta": 89.32, "gamma": 89.86}, "sites": [["V", "1a", 0, 0, 0], ["V", "1a", 0.0047, 0.0772, 0.4704], ["V", "1a", 0.4919, 0.5684, 0.5014], ["V", "1a", 0.4981, 0.5053, 0.971], ["O", "1a", 0.083, 0.0408, 0.2537], ["O", "1a", 0.2526, 0.3179, 0.9668], ["O", "1a", 0.2535, 0.7612, 0.5291], ["O", "1a", 0.5861, 0.5346, 0.7544], ["O", "1a", 0.8066, 0.3147, 0.4667], ["O", "1a", 0.8124, 0.7587, 0.0266], ["F", "1a", 0.3028, 0.2543, 0.5311], ["F", "1a", 0.3183, 0.8163, 0.9651], ["F", "1a", 0.47, 0.5405, 0.2421], ["F", "1a", 0.7409, 0.2599, 0.035], ["F", "1a", 0.7541, 0.8236, 0.4669], ["F", "1a", 0.967, 0.041, 0.7419]]}}, "values": {"formation_energy_eV_per_atom": -2.642, "energy_above_hull_meV_per_atom": 35, "band_gap_eV": 1.44, "gap_is_direct": false, "least_direct_gap_eV": 1.48, "density_g_per_cm3": 3.43, "volume_Å3_per_atom": 12.53, "magnetic_order": "ferromagnetic", "kind_of_order_is_decided_in_this_method": false, "net_moment_μB_per_formula_unit": 1.0, "dimensions_of_bonding": 3, "is_polar": true, "nearest_neighbours_Å": {"V–O": 1.6, "V–F": 1.88}, "neighbours": {"V1 and V3": "3 O (1 at 1.60 to 1.61, 1 at 1.94 and 1 at 2.18 to 2.20 Å) and 3 F at 1.92 to 1.96 Å [VO₃F₃ octahedron, uneven bonds, angles 81 to 98°]", "V2 and V4": "3 O (2 at 1.61 to 1.66 and 1 at 2.20 Å, the nearest two 104° apart) and 3 F at 1.88 to 2.03 Å [VO₃F₃ octahedron, uneven bonds, angles 77 to 104°]", "O1 and O4": "2 V (1 at 1.66 and 1 at 1.94 Å) (142 to 148° apart)", "O2, O3, O5 and O6": "2 V (1 at 1.60 to 1.61 and 1 at 2.18 to 2.20 Å) (151 to 160° apart)", "F1, F2, F4 and F6": "2 V at 1.88 to 2.02 Å (140 to 163° apart)", "F3 and F5": "2 V at 1.90 to 2.03 Å (168° apart)"}, "shortest_distances_of_other_pairs_Å": {"V–V": 3.41}, "lowest_mixture_of_other_formulas": [{"formula": "VOF2", "space_group": "Cc", "share_of_atoms": 0.5, "formation_energy_eV_per_atom": -2.88, "structure_is_from": "our own calculations"}, {"formula": "V2O3F4", "space_group": "C2/c", "share_of_atoms": 0.281, "formation_energy_eV_per_atom": -2.61, "structure_is_from": "our own calculations"}, {"formula": "V2O5", "space_group": "P4/n", "share_of_atoms": 0.219, "formation_energy_eV_per_atom": -2.296, "structure_is_from": "our own calculations"}], "energy_above_that_mixture_meV_per_atom": 35}, "notes_on_the_results": {"notes": ["DFT reaches this structure both by itself and after a learned potential has taken the relaxation's first steps. No distortion of lower symmetry was looked for, except any that an order of spins or orbitals brings, so the crystal may be unstable against one.", "Through its 3 O and 3 F, each V shares corners with 6 V (V–O/F–V 140 to 168°).", "Another structure of this formula, one from the Materials Project in space group P1 too but with its atoms arranged differently, lies 23 meV per atom below the crystal. That structure has a formation energy of −2.665 eV per atom and 12.4 Å³ per atom, and is listed with 24 atoms in its primitive cell. On its own mesh of k-points, that structure's gap is 1.2 eV in r²SCAN+U (a full calculation may find another magnetic order, and a gap that differs by about 1 eV).", "The V₂O₅ in the mixture lies 11 meV per atom below a measured form, which is in space group Pmmn (COD 2020756).", "The magnetic order is undecided, since the lowest states are too close to rank with confidence.", "The gap depends on the order: in r²SCAN+U and on the same k-points, another state, with opposed spins and no net moment, has a gap that is 0.08 eV wider.", "Occupations of the d shells' natural orbitals, out of 1 for each spin, with U = 1 eV on V: V1, majority 0.96, 0.36, 0.31, 0.29, 0.20 and minority 0.31, 0.23, 0.21, 0.19, 0.08; V2, majority 0.39, 0.35, 0.31, 0.29, 0.26 and minority 0.37, 0.34, 0.29, 0.27, 0.24; V3, majority 0.96, 0.36, 0.30, 0.29, 0.20 and minority 0.31, 0.23, 0.21, 0.19, 0.08; V4, majority 0.39, 0.35, 0.31, 0.29, 0.26 and minority 0.38, 0.33, 0.30, 0.27, 0.24.", "The electrons with a U may settle in several states, and this is the lowest that a search found in this cell.", "The band gap is indirect, from the zone-boundary point k = (0, 0, 0.5) to a point near k = (0.29, −0.29, 0.06). Both edges of the gap belong to the majority spin. The least direct gap within one spin lies at a point near k = (0.28, 0.27, 0.46). Here k is in the reciprocal axes of the conventional cell."]}, "run_times": {"relaxation_and_ground_state": ["The learned potential PET-OMat, first guess at the structure, which DFT may not use (16 atoms): 8 s on 4 vCPUs (AMD EPYC).", "r²SCAN+U single point, 29 runs (spin-polarised): from 8 s (16 atoms, 54 k-points, light settings) to 2.7 min (64 atoms, 48 k-points) on 16 vCPUs, summing to 16 min.", "r²SCAN+U single point, 3 runs (16 atoms, light settings): from 20 s (54 k-points) to 24 s (24 k-points, spin-polarised) on 4 vCPUs (Intel Xeon), summing to 65 s.", "r²SCAN+U search for the lowest filling of the orbitals, 3 runs (16 atoms, spin-polarised, light settings): from 26 s (12 k-points) to 42 s (18 k-points) on 4 vCPUs (Intel Xeon), summing to 95 s.", "r²SCAN+U relaxation, 2 runs (16 atoms, spin-polarised): 24 s (36 k-points, 8 steps) and 37 s (48 k-points, 12 steps) on 16 vCPUs (Intel Xeon).", "r²SCAN+U single point with band energies, 2 runs (16 atoms, 192 k-points, spin-polarised): 45 s (bands at 67 k-points) and 64 s (bands at 134 k-points) on 16 vCPUs (Intel Xeon).", "Together these used 5.2 vCPU-hours."]}}